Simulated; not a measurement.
{"formula": "Ti2V5W5", "space_group": "P3m1", "property": "Bader charges", "method": {"name": "r²SCAN, with Bader's analysis of the density", "program": "our DFT code", "known_error": "In our tests on over 100 crystals, our DFT code's and VASP's mean charges of an element differed by 0.01 e in the median, and by about 0.3 e at most, in perchlorates, where our DFT code's match a calculation with all the electrons."}, "notes": ["Sites are numbered by element in the order of the structure's list, and are given only where an element's atoms differ by 0.05 e or more.", "A Bader charge is not an oxidation state: in a salt it's usually smaller, and in an alloy it also counts how the atoms share the space.", "Our own script averages the atoms' charges, and gives any maximum of the density on a bond between two like atoms of a non-metal or metalloid to those atoms.", "Electrons between the atoms, as in an electride, count as an atom's unless the density has a maximum there.", "The values leave out spin–orbit coupling.", "The remaining notes are on the crystal's structure and ground state.", "r²SCAN can give a metal moments that are too large, or that the real one lacks, and can choose the wrong order."], "structure": {"cell": {"a": 4.387, "c": 10.771}, "sites": [["Ti", "1a", 0, 0, 0], ["Ti", "1a", 0, 0, 0.4971], ["V", "1a", 0, 0, 0.2478], ["V", "1a", 0, 0, 0.7459], ["V", "1b", "1/3", "2/3", 0.4087], ["V", "1b", "1/3", "2/3", 0.6595], ["V", "1c", "2/3", "1/3", 0.0868], ["W", "1b", "1/3", "2/3", 0.1623], ["W", "1b", "1/3", "2/3", 0.9113], ["W", "1c", "2/3", "1/3", 0.3331], ["W", "1c", "2/3", "1/3", 0.5827], ["W", "1c", "2/3", "1/3", 0.8318]], "relaxed_in": "r²SCAN", "starting_structure": "a calculated one from the Alexandria database"}, "values": {"mean_charges_e": {"Ti": 1.15, "V": 0.57, "W": -1.03}, "charges_of_unlike_sites_e": {"Ti1": 1.17, "Ti2": 1.12, "V1": 0.57, "V2": 0.63, "V3": 0.52, "V4": 0.54, "V5": 0.58, "W1": -1.1, "W2": -0.85, "W3": -1.11, "W4": -1.3, "W5": -0.77}, "mean_basin_volumes_Å3": {"Ti": 10.1, "V": 11.5, "W": 20.3}}, "ground_state": {"method": "r²SCAN", "program": "our DFT code", "energy_above_hull_meV_per_atom": 29, "magnetic_order": "ferrimagnetic"}, "run_times": {"this_property": ["Our DFT code, r²SCAN single point with Bader charges (12 atoms, 576 k-points, spin-polarised): 78 s on 16 vCPUs (AMD EPYC)."]}}